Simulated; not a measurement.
{"formula": "Pb3O4", "space_group": "P4_2/mbc", "property": "relaxed structure and ground state", "method": {"name": "LDA", "program": "dft", "in_general": "The crystal is relaxed with density functional theory in a plane-wave PAW code, using LDA, the local density approximation, with spin. DFT starts from a learned potential's guess (PET-MAD or PET-OMat) where that lies near the starting structure, and from the starting structure too where the guess goes far. A few collinear magnetic orders are tried wherever a moment survives, and the relaxation keeps the starting symmetry unless such an order lowers it. All this is at 0 K, for perfectly ordered crystals, without zero-point energy, spin–orbit coupling, a Hubbard U or long-range dispersion forces.", "caveats": ["Spin–orbit coupling, which is left out, may narrow or close this gap. In our tests on 186 insulators with lead, pooled over methods from PBE and r²SCAN to hybrids and G₀W₀, it took 0.3 eV off the gap in the median, and up to 1.4.", "Its PAW files were made for PBE, and in tests two programs' LDA formation energies typically differed by 0.01 eV per atom, and by 0.02 in oxides."]}, "values": {"volume_Å3_per_atom": 17.84, "density_g_per_cm3": 9.11, "formation_energy_eV_per_atom": -1.235, "band_gap_eV": 1.19, "least_direct_gap_eV": 1.29, "magnetic_order": "none"}, "structure": {"cell": {"a": 8.7, "c": 6.601}, "sites": [["Pb", "4d", 0, 0.5, 0.25], ["Pb", "8h", 0.1419, 0.1615, 0], ["O", "8g", 0.3269, 0.8269, 0.25], ["O", "8h", 0.0924, 0.6388, 0]], "relaxed_in": "LDA", "starting_structure": "a measured one from the Crystallography Open Database", "before_relaxation": {"space_group": "P4_2/mbc", "cell": {"a": 8.811, "c": 6.563}, "sites": [["Pb", "4d", 0, 0.5, 0.25], ["Pb", "8h", 0.14, 0.163, 0], ["O", "8g", 0.329, 0.829, 0.25], ["O", "8h", 0.096, 0.637, 0]]}}, "measured": ["Measured at 293 K: a = 8.811 Å and c = 6.563 Å (Gavarri and Weigel, Journal of Solid State Chemistry, 1975; COD 9012124). The relaxed volume is 1.9% smaller. In the measured cell, the relaxed fractional coordinates put every atom within 0.04 Å of its measured place."], "notes_on_the_results": {"notes": ["Relaxed Pb₃O₄: space group P4_2/mbc, 28 atoms in the primitive cell, 17.84 Å³ per atom, 9.11 g/cm³", "Neighbours: Pb1 has 6 O (2 at 2.13 and 4 at 2.20 Å) [PbO₆ octahedron, angles 83 to 99°]. Pb2 has 4 O (2 at 2.21, 1 at 2.32 and 1 at 2.68 Å) [PbO₄, all to one side, with angles of 71, 86, 97 and 144°]. O1 has 3 Pb (1 at 2.13 and 2 at 2.21 Å). O2 has 4 Pb (2 at 2.20, 1 at 2.32 and 1 at 2.68 Å). The shortest Pb–Pb distance is 3.30 Å.", "Formation energy: −1.235 eV per atom, from fcc Pb (space group Fm-3m) and O₂ molecules.", "Magnetism: no moments survive from a start with parallel spins.", "Band gap (LDA): 1.19 eV, indirect, from M to Γ. The least direct gap is 1.29 eV, at Γ. Spin–orbit coupling, which is left out, may narrow or close this gap. In our tests on 186 insulators with lead, pooled over methods from PBE and r²SCAN to hybrids and G₀W₀, it took 0.3 eV off the gap in the median, and up to 1.4."]}, "run_times": {"this_calculation": ["LDA single point, 2 runs (28 atoms): 21 s (24 k-points, spin-polarised) and 24 s (72 k-points) on 4 vCPUs (AMD EPYC).", "LDA relaxation (28 atoms, 24 k-points, 6 steps): 20 s on 4 vCPUs (AMD EPYC).", "LDA single point with band energies (28 atoms, 24 k-points, bands at 59 k-points): 10 s on 16 vCPUs (AMD EPYC).", "LDA single point with band energies (28 atoms, 24 k-points, bands at 22 k-points): 33 s on 4 vCPUs (Intel Xeon).", "Together these used 9.2 vCPU-minutes."]}}